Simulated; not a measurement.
{"material": "monolayer SnO on Ru(10-10)", "family": "contacts to monolayer semiconductors", "design": {"channel": "SnO", "contact": "Ru", "face": "(10-10)"}, "system": "monolayer SnO on Ru(10-10)", "channel": "SnO", "contact": "Ru", "contact_structure": "hcp", "contact_face": "(10-10)", "method": "One unstrained sheet on a slab of the contact, relaxed in r²SCAN+rVV10 by our DFT code, with 0.1 eV of Gaussian smearing, from a structure that the learned potential PET-MAD had chosen and relaxed. The free sheet's HSE06 band edges, with spin–orbit shifts from r²SCAN in VASP, are placed by the electrostatic potential at the sheet's innermost atoms. The values are the cells' weighted mean.", "check_against_measurements": {"summary": "Against published spectra of 18 monolayers on clean conductors (such as those of Bruix et al.), hole barriers were 0.20 eV off (root mean square, and 0.64 at worst), and the change from one channel to another 0.13 eV off, while three monolayer transistors' electron barriers (Xing et al. and Liu et al.) were 0.16 to 0.63 eV under the calculated ones. The change from one contact to another is much less sure: in those spectra it was 0.23 eV off, no better than predicting no change (0.20), and in devices, mostly of thicker flakes that were calculated as one sheet, it was 0.34 eV off against 0.42, a gain that rests on one laboratory's series, with only 5 of 14 large calculated changes measured at half their size or more. One more measured contact gave no result, as its relaxation didn't settle. A later comparison, with one spectrum each of MoSSe, WSSe, PtTe₂, phosphorene, arsenene and PbI₂ (such as that of Sakano et al.), was worse: their hole barriers were 0.38 eV off (0.73 for phosphorene), and a change of channel 0.41 eV, against 0.73 for predicting none. Beyond those, only the dichalcogenides of Mo and W, PtSe₂, InSe and GaSe were compared. The other properties, the metallic compounds and most of the other contacts weren't.", "properties": {"electron barrier": {"bar": "missed, with an error of 0.23 eV in a change of contact in spectra, against 0.20 for predicting no change, though it met the bar in devices and, over all the spectra, for a change of channel", "least_change_taken_as_resolved": "0.45 eV"}, "hole barrier": {"bar": "missed, with an error of 0.23 eV in a change of contact in spectra, against 0.20 for predicting no change, though it met the bar in devices and, over all the spectra, for a change of channel", "least_change_taken_as_resolved": "0.45 eV"}}, "failed": {"a barrier's change between two contacts, against spectra": "an error in a change of 0.23 eV, against a bar of 0.40 and 0.20 for predicting no change, though it beat that against devices"}}, "limits": "This is an ideal, clean and static contact to an undoped sheet, unlike a metal that is evaporated straight onto one. The free sheet's edges are moved rigidly, which leaves out the contact's screening of the gap and the mixing of their states. Barriers read from transistors can be far lower. Only pure Fe, Co and Ni have spin, and no charge density wave is looked for, though a contact's free top layer can relax into one. The sheet can shift one thin slab's work function by up to about 0.3 eV.", "caution": "Some of these results are doubtful; see the notes after them.", "definitions": "The electron barrier is the sheet's conduction edge less the Fermi level, and the hole barrier the Fermi level less its valence edge. The spacing is between the two facing planes of atoms. The work of separation parts the two without letting either relax.", "free_sheet": {"structure": "litharge type", "lattice_A": [3.755, 3.755], "ionisation_energy_eV": 6.131, "electron_affinity_eV": 2.143}, "values": {"electron_barrier_eV": 2.243, "hole_barrier_eV": 1.746, "work_function_of_slab_underside_eV": 4.842, "vacuum_level_change_on_adding_sheet_eV": -0.399, "rigid_work_of_separation_J_per_m2": 2.406, "spacing_between_outer_planes_A": 2.123}, "cells": [{"contact_thickness": "8 planes", "contact_strains": [0.038, -0.0128], "area_A2": 70.5, "weight": 0.5, "values": {"electron_barrier_eV": 2.252, "hole_barrier_eV": 1.736, "work_function_of_slab_underside_eV": 4.835, "vacuum_level_change_on_adding_sheet_eV": -0.384, "rigid_work_of_separation_J_per_m2": 2.408, "spacing_between_outer_planes_A": 2.126}, "largest_force_eV_per_A": 0.029, "structure_from_learned_potential": {"cell_A": [[3.755, 7.51, 0.0], [-7.51, 3.755, 0.0], [0.0, 0.0, 26.102]], "symbols": ["Sn", "Sn", "O", "O", "Sn", "Sn", "O", "O", "Sn", "Sn", "O", "O", "Sn", "Sn", "O", "O", "Sn", "Sn", "O", "O", "Ru", "Ru", "Ru", "Ru", "Ru", "Ru", "Ru", "Ru", "Ru", "Ru", "Ru", "Ru", "Ru", "Ru", "Ru", "Ru", "Ru", "Ru", "Ru", "Ru", "Ru", "Ru", "Ru", "Ru", "Ru", "Ru", "Ru", "Ru", "Ru", "Ru", "Ru", "Ru", "Ru", "Ru", "Ru", "Ru", "Ru", "Ru", "Ru", "Ru", "Ru", "Ru", "Ru", "Ru", "Ru", "Ru", "Ru", "Ru"], "positions_A": [[-9.369, 11.217, 18.971], [-7.422, 13.168, 16.894], [-9.376, 13.18, 17.858], [-7.445, 11.332, 17.951], [-9.276, 15.058, 19.1], [-7.468, 16.948, 16.525], [-9.254, 16.844, 17.798], [-7.402, 14.976, 17.984], [-5.551, 7.521, 18.896], [-3.657, 9.509, 16.682], [-5.588, 9.46, 17.821], [-3.702, 7.535, 17.666], [-5.586, 11.25, 19.102], [-3.703, 13.038, 16.706], [-5.487, 13.143, 17.87], [-3.678, 11.284, 18.011], [-5.47, 15.107, 18.983], [-3.603, 16.88, 16.491], [-5.554, 16.913, 17.774], [-3.641, 15.026, 17.67], [-1.236, 6.924, 14.559], [2.436, 5.02, 14.537], [-2.509, 4.327, 14.552], [1.321, 2.492, 14.512], [-3.759, 1.878, 14.416], [0.005, 0.008, 14.571], [1.264, 7.209, 13.824], [-2.509, 9.059, 13.825], [-0.025, 4.646, 13.819], [-3.728, 6.615, 13.826], [-1.244, 2.201, 13.821], [-5.01, 4.058, 13.82], [-0.626, 8.136, 12.266], [3.129, 6.258, 12.266], [-1.877, 5.632, 12.266], [1.877, 3.755, 12.266], [-3.129, 3.129, 12.266], [0.626, 1.252, 12.266], [-1.877, 0.939, 11.549], [-5.632, 2.816, 11.549], [0.626, 5.945, 11.549], [-3.129, 7.823, 11.549], [-0.626, 3.442, 11.549], [-4.381, 5.319, 11.549], [-3.755, 1.877, 9.94], [0.0, 0.0, 9.94], [-1.252, 6.884, 9.94], [2.503, 5.006, 9.94], [-2.503, 4.381, 9.94], [1.252, 2.503, 9.94], [-1.252, 2.19, 9.179], [-5.006, 4.068, 9.179], [1.252, 7.197, 9.179], [-2.503, 9.074, 9.179], [0.0, 4.694, 9.179], [-3.755, 6.571, 9.179], [-3.129, 3.129, 7.643], [0.626, 1.252, 7.643], [-0.626, 8.136, 7.643], [3.129, 6.258, 7.643], [-1.877, 5.632, 7.643], [1.877, 3.755, 7.643], [-0.626, 3.442, 7.0], [-4.381, 5.319, 7.0], [-1.877, 0.939, 7.0], [-5.632, 2.816, 7.0], [0.626, 5.945, 7.0], [-3.129, 7.823, 7.0]]}, "structure_after_dft": {"cell_A": [[3.755, 7.51, 0.0], [-7.51, 3.755, 0.0], [0.0, 0.0, 26.102]], "symbols": ["Sn", "Sn", "O", "O", "Sn", "Sn", "O", "O", "Sn", "Sn", "O", "O", "Sn", "Sn", "O", "O", "Sn", "Sn", "O", "O", "Ru", "Ru", "Ru", "Ru", "Ru", "Ru", "Ru", "Ru", "Ru", "Ru", "Ru", "Ru", "Ru", "Ru", "Ru", "Ru", "Ru", "Ru", "Ru", "Ru", "Ru", "Ru", "Ru", "Ru", "Ru", "Ru", "Ru", "Ru", "Ru", "Ru", "Ru", "Ru", "Ru", "Ru", "Ru", "Ru", "Ru", "Ru", "Ru", "Ru", "Ru", "Ru", "Ru", "Ru", "Ru", "Ru", "Ru", "Ru"], "positions_A": [[-9.535, 11.368, 19.076], [-7.519, 13.168, 16.952], [-9.506, 13.254, 17.833], [-7.563, 11.634, 18.315], [-9.344, 15.134, 19.079], [-7.495, 17.052, 16.582], [-9.306, 16.941, 17.812], [-7.485, 15.003, 17.945], [-5.662, 7.64, 18.898], [-3.773, 9.615, 16.715], [-5.706, 9.648, 17.832], [-3.884, 7.697, 17.652], [-5.637, 11.399, 19.168], [-3.755, 13.118, 16.693], [-5.517, 13.217, 17.833], [-3.722, 11.386, 17.967], [-5.559, 15.227, 18.95], [-3.414, 16.801, 16.275], [-5.834, 17.076, 17.919], [-3.714, 15.138, 17.615], [-1.238, 6.898, 14.568], [2.462, 5.033, 14.513], [-2.52, 4.364, 14.558], [1.32, 2.464, 14.502], [-3.754, 1.878, 14.44], [0.009, 0.014, 14.524], [1.263, 7.22, 13.812], [-2.498, 9.055, 13.805], [-0.038, 4.638, 13.758], [-3.738, 6.606, 13.812], [-1.26, 2.211, 13.808], [-5.017, 4.044, 13.816], [-0.626, 8.136, 12.255], [3.129, 6.258, 12.255], [-1.877, 5.632, 12.255], [1.877, 3.755, 12.255], [-3.129, 3.129, 12.255], [0.626, 1.252, 12.255], [-1.877, 0.939, 11.548], [-5.632, 2.816, 11.548], [0.626, 5.945, 11.548], [-3.129, 7.823, 11.548], [-0.626, 3.442, 11.548], [-4.381, 5.319, 11.548], [-3.755, 1.877, 9.93], [0.0, 0.0, 9.93], [-1.252, 6.884, 9.93], [2.503, 5.006, 9.93], [-2.503, 4.381, 9.93], [1.252, 2.503, 9.93], [-1.252, 2.19, 9.172], [-5.006, 4.068, 9.172], [1.252, 7.197, 9.172], [-2.503, 9.074, 9.172], [0.0, 4.694, 9.172], [-3.755, 6.571, 9.172], [-3.129, 3.129, 7.628], [0.626, 1.252, 7.628], [-0.626, 8.136, 7.628], [3.129, 6.258, 7.628], [-1.877, 5.632, 7.628], [1.877, 3.755, 7.628], [-0.626, 3.442, 6.99], [-4.381, 5.319, 6.99], [-1.877, 0.939, 6.99], [-5.632, 2.816, 6.99], [0.626, 5.945, 6.99], [-3.129, 7.823, 6.99]]}}, {"contact_thickness": "10 planes", "contact_strains": [0.038, -0.0128], "area_A2": 70.5, "weight": 0.5, "values": {"electron_barrier_eV": 2.233, "hole_barrier_eV": 1.755, "work_function_of_slab_underside_eV": 4.848, "vacuum_level_change_on_adding_sheet_eV": -0.414, "rigid_work_of_separation_J_per_m2": 2.404, "spacing_between_outer_planes_A": 2.119}, "largest_force_eV_per_A": 0.026, "structure_from_learned_potential": {"cell_A": [[3.755, 7.51, 0.0], [-7.51, 3.755, 0.0], [0.0, 0.0, 28.43]], "symbols": ["Sn", "Sn", "O", "O", "Sn", "Sn", "O", "O", "Sn", "Sn", "O", "O", "Sn", "Sn", "O", "O", "Sn", "Sn", "O", "O", "Ru", "Ru", "Ru", "Ru", "Ru", "Ru", "Ru", "Ru", "Ru", "Ru", "Ru", "Ru", "Ru", "Ru", "Ru", "Ru", "Ru", "Ru", "Ru", "Ru", "Ru", "Ru", "Ru", "Ru", "Ru", "Ru", "Ru", "Ru", "Ru", "Ru", "Ru", "Ru", "Ru", "Ru", "Ru", "Ru", "Ru", "Ru", "Ru", "Ru", "Ru", "Ru", "Ru", "Ru", "Ru", "Ru", "Ru", "Ru", "Ru", "Ru", "Ru", "Ru", "Ru", "Ru", "Ru", "Ru", "Ru", "Ru", "Ru", "Ru"], "positions_A": [[-4.319, 4.361, 21.427], [-2.436, 6.152, 19.036], [-4.22, 6.257, 20.196], [-2.41, 4.396, 20.336], [-4.204, 8.223, 21.309], [-2.339, 9.996, 18.815], [-4.292, 10.026, 20.1], [-2.376, 8.143, 19.996], [-0.596, 0.575, 21.296], [1.354, 2.527, 19.222], [-0.602, 2.537, 20.186], [1.329, 0.689, 20.277], [-0.501, 4.413, 21.43], [1.302, 6.306, 18.852], [-0.48, 6.204, 20.131], [1.372, 4.333, 20.315], [-0.53, 8.149, 21.222], [1.366, 10.131, 19.004], [-0.566, 10.086, 20.143], [1.316, 8.159, 19.987], [-1.182, 6.873, 16.838], [2.499, 4.952, 16.877], [-2.496, 4.39, 16.897], [1.247, 2.505, 16.744], [-3.822, 1.892, 16.863], [0.016, 0.038, 16.886], [1.278, 7.24, 16.153], [-2.528, 9.026, 16.145], [-0.003, 4.685, 16.146], [-3.747, 6.58, 16.148], [-1.257, 2.174, 16.153], [-4.994, 4.081, 16.151], [-0.626, 8.136, 14.593], [3.129, 6.258, 14.593], [-1.877, 5.632, 14.593], [1.877, 3.755, 14.593], [-3.129, 3.129, 14.593], [0.626, 1.252, 14.593], [-1.877, 0.939, 13.869], [-5.632, 2.816, 13.869], [0.626, 5.945, 13.869], [-3.129, 7.823, 13.869], [-0.626, 3.442, 13.869], [-4.381, 5.319, 13.869], [-3.755, 1.877, 12.28], [0.0, 0.0, 12.28], [-1.252, 6.884, 12.28], [2.503, 5.006, 12.28], [-2.503, 4.381, 12.28], [1.252, 2.503, 12.28], [-1.252, 2.19, 11.531], [-5.006, 4.068, 11.531], [1.252, 7.197, 11.531], [-2.503, 9.074, 11.531], [0.0, 4.694, 11.531], [-3.755, 6.571, 11.531], [-3.129, 3.129, 9.939], [0.626, 1.252, 9.939], [-0.626, 8.136, 9.939], [3.129, 6.258, 9.939], [-1.877, 5.632, 9.939], [1.877, 3.755, 9.939], [-0.626, 3.442, 9.182], [-4.381, 5.319, 9.182], [-1.877, 0.939, 9.182], [-5.632, 2.816, 9.182], [0.626, 5.945, 9.182], [-3.129, 7.823, 9.182], [-2.503, 4.381, 7.646], [1.252, 2.503, 7.646], [-3.755, 1.877, 7.646], [0.0, 0.0, 7.646], [-1.252, 6.884, 7.646], [2.503, 5.006, 7.646], [0.0, 4.694, 7.0], [-3.755, 6.571, 7.0], [-1.252, 2.19, 7.0], [-5.006, 4.068, 7.0], [1.252, 7.197, 7.0], [-2.503, 9.074, 7.0]]}, "structure_after_dft": {"cell_A": [[3.755, 7.51, 0.0], [-7.51, 3.755, 0.0], [0.0, 0.0, 28.43]], "symbols": ["Sn", "Sn", "O", "O", "Sn", "Sn", "O", "O", "Sn", "Sn", "O", "O", "Sn", "Sn", "O", "O", "Sn", "Sn", "O", "O", "Ru", "Ru", "Ru", "Ru", "Ru", "Ru", "Ru", "Ru", "Ru", "Ru", "Ru", "Ru", "Ru", "Ru", "Ru", "Ru", "Ru", "Ru", "Ru", "Ru", "Ru", "Ru", "Ru", "Ru", "Ru", "Ru", "Ru", "Ru", "Ru", "Ru", "Ru", "Ru", "Ru", "Ru", "Ru", "Ru", "Ru", "Ru", "Ru", "Ru", "Ru", "Ru", "Ru", "Ru", "Ru", "Ru", "Ru", "Ru", "Ru", "Ru", "Ru", "Ru", "Ru", "Ru", "Ru", "Ru", "Ru", "Ru", "Ru", "Ru"], "positions_A": [[-4.364, 4.538, 21.483], [-2.495, 6.263, 19.007], [-4.249, 6.363, 20.154], [-2.452, 4.533, 20.278], [-4.285, 8.372, 21.272], [-2.131, 9.938, 18.584], [-4.559, 10.22, 20.246], [-2.444, 8.28, 19.932], [-0.75, 0.756, 21.396], [1.262, 2.56, 19.27], [-0.724, 2.649, 20.158], [1.221, 1.02, 20.632], [-0.564, 4.531, 21.391], [1.299, 6.437, 18.898], [-0.522, 6.331, 20.108], [1.299, 4.395, 20.266], [-0.631, 8.287, 21.206], [1.261, 10.263, 19.027], [-0.674, 10.296, 20.144], [1.152, 8.347, 19.963], [-1.185, 6.848, 16.816], [2.492, 4.997, 16.88], [-2.498, 4.397, 16.845], [1.257, 2.502, 16.762], [-3.79, 1.899, 16.833], [0.007, 0.011, 16.891], [1.267, 7.233, 16.13], [-2.542, 9.02, 16.078], [-0.009, 4.666, 16.138], [-3.762, 6.59, 16.127], [-1.243, 2.177, 16.125], [-4.996, 4.093, 16.133], [-0.626, 8.136, 14.587], [3.129, 6.258, 14.587], [-1.877, 5.632, 14.587], [1.877, 3.755, 14.587], [-3.129, 3.129, 14.587], [0.626, 1.252, 14.587], [-1.877, 0.939, 13.867], [-5.632, 2.816, 13.867], [0.626, 5.945, 13.867], [-3.129, 7.823, 13.867], [-0.626, 3.442, 13.867], [-4.381, 5.319, 13.867], [-3.755, 1.877, 12.272], [0.0, 0.0, 12.272], [-1.252, 6.884, 12.272], [2.503, 5.006, 12.272], [-2.503, 4.381, 12.272], [1.252, 2.503, 12.272], [-1.252, 2.19, 11.521], [-5.006, 4.068, 11.521], [1.252, 7.197, 11.521], [-2.503, 9.074, 11.521], [0.0, 4.694, 11.521], [-3.755, 6.571, 11.521], [-3.129, 3.129, 9.938], [0.626, 1.252, 9.938], [-0.626, 8.136, 9.938], [3.129, 6.258, 9.938], [-1.877, 5.632, 9.938], [1.877, 3.755, 9.938], [-0.626, 3.442, 9.195], [-4.381, 5.319, 9.195], [-1.877, 0.939, 9.195], [-5.632, 2.816, 9.195], [0.626, 5.945, 9.195], [-3.129, 7.823, 9.195], [-2.503, 4.381, 7.654], [1.252, 2.503, 7.654], [-3.755, 1.877, 7.654], [0.0, 0.0, 7.654], [-1.252, 6.884, 7.654], [2.503, 5.006, 7.654], [0.0, 4.694, 6.991], [-3.755, 6.571, 6.991], [-1.252, 2.19, 6.991], [-5.006, 4.068, 6.991], [1.252, 7.197, 6.991], [-2.503, 9.074, 6.991]]}}], "notes_on_the_results": {"notes": ["in the first cell, the atoms of the sheet's lowest plane lie from 1.76 to 2.43 Å over the contact's top plane, and the barriers are means over places that differ by up to 0.23 eV", "in the second cell, the atoms of the sheet's lowest plane lie from 1.75 to 2.43 Å over the contact's top plane, and the barriers are means over places that differ by up to 0.25 eV", "a bond in the sheet has changed by over 10%, so the barriers only say where the free sheet's edges would lie"]}, "run_times": ["starting structure from the learned potential PET-MAD, 2 runs (68 to 80 atoms): 58 to 62 s each on 16 vCPUs (AMD EPYC).", "r²SCAN+rVV10 relaxation in our DFT code, 2 runs (68 to 80 atoms): 496 to 951 s each on 16 vCPUs (AMD EPYC).", "r²SCAN+rVV10 single point in our DFT code, 2 runs (68 to 80 atoms): 246 to 445 s each on 60 vCPUs (Intel Xeon).", "r²SCAN+rVV10 single points on the whole and its two parts in our DFT code, 2 runs (68 to 80 atoms): 248 to 268 s each on 16 vCPUs (AMD EPYC, Intel Xeon)."]}